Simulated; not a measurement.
{"formula": "SnIrO4", "space_group": "Cmmm", "property": "Mössbauer parameters", "of": {"nucleus": "193Ir"}, "method": {"name": "r²SCAN", "program": "dft", "known_error": "These runs use the DFT code's usual PAW data, as the ground state did."}, "notes": ["The hyperfine field rests on the calculated magnetic order, leaves out its orbital and dipolar parts, which can be as large, and isn't given as a value. It has hardly been tested at this nucleus, and may be several times off.", "Spin–orbit coupling is left out, which can move the gradients at and beside Sn and Ir. In our tests it moved some heavy elements' by next to nothing, and Bi's in Bi₂Se₃ by over half.", "The gradients are those of the magnetic state, whose order, uneven filling of the orbitals or slight distortion can give a site a gradient or an asymmetry that the structure's symmetry forbids.", "The gradient at Ir depends on how its open d shell is filled, which spin–orbit coupling, left out here, can change. In our tests on four salts of Fe with nearly degenerate d orbitals, the splittings were mostly 1.6 to 3 times too large.", "The remaining notes are on the crystal's structure and ground state.", "Without a U, r²SCAN can turn an insulating oxide or halide with moments into a metal.", "The magnetic orders were compared without spin–orbit coupling, which is strong on Ir, and can change which is lowest.", "r²SCAN can give a metal moments that are too large, or that the real one lacks, and can choose the wrong order."], "structure": {"cell": {"a": 6.565, "b": 6.562, "c": 3.196}, "sites": [["Sn", "2a", 0, 0, 0], ["Ir", "2c", 0.5, 0, 0.5], ["O", "4g", 0.3161, 0, 0], ["O", "4j", 0, 0.1966, 0.5]], "relaxed_in": "r²SCAN", "starting_structure": "a calculated one from the Open Quantum Materials Database"}, "values": {"sites": {"Ir": {"isomer_shift_mm_per_s": -1.03, "quadrupole_splitting_mm_per_s": -2.33, "Vzz_1e21_V_per_m2": -15.1, "asymmetry": 0.13, "Vzz_axis": "along c", "contact_hyperfine_field_T": null}}}, "ground_state": {"method": "r²SCAN", "program": "dft", "energy_above_hull_meV_per_atom": 94, "magnetic_order": "antiferromagnetic"}, "notes_on_the_results": {"notes": ["The parameters are for atoms at rest. Velocities are for the γ ray of 73 keV. The splitting has the sign of eQVzz, for the ground level's tabulated quadrupole moment Q of +751 mb (Stone, IAEA, INDC(NDS)-0833, 2021).", "At Ir the calculation gives a contact hyperfine field of size 30.0 T.", "By Löwdin's projections in the DFT code, Ir's d orbitals hold 6.99 electrons, and dxy + dx²−y² − (dxz + dyz)/2 − dz² is +0.04, with z along the axis of Vzz. These counts move charge from anions to cations, so they compare only between sites with like neighbours, and to about 0.03 electron. A positive imbalance makes Vzz more positive, but uneven p orbitals, which aren't counted, often outweigh it.", "The isomer shift is against Ir metal, from the density at the nucleus by a straight line that is fitted to the measured shifts of 7 sites. So few sites make the known error itself unsure, and five of them are complex ions, which we calculated in salts of our own choice."]}, "run_times": {"this_property": ["r²SCAN single point with electric field gradients (12 atoms, 1,300 k-points, spin-polarised): 52 s on 16 vCPUs (Intel Xeon).", "r²SCAN single point with electric field gradients on a coarser k-mesh as a check (12 atoms, 640 k-points, spin-polarised): 1.9 min on 4 vCPUs (Intel Xeon).", "r²SCAN single point (12 atoms, 640 k-points, spin-polarised): 23 s on 16 vCPUs (AMD EPYC).", "Together these used 27 vCPU-minutes."]}}